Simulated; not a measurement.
{"formula": "CaMg2Cu9", "space_group": "P6_3/mmc", "property": "plasma frequency and Fermi velocity", "method": {"name": "r²SCAN", "program": "The DFT code and BoltzTraP2 26.3.1", "known_error": "In our tests on 28 metals, its plasma frequencies missed the measured ones by 13% in the median and were mostly too high, most of all in the magnets Fe and FeSn, at 1.7 and 2.6 times the measured."}, "notes": ["BoltzTraP2 interpolated the bands from 13328 irreducible k-points. The sums over the Fermi surface are at 300 K, without spin–orbit coupling. The plasma frequency is Drude's, unscreened. All electrons are taken to have one mean free path λ, which isn't calculated. Correlations that make electrons heavier are left out."], "structure": {"cell": {"a": 4.989, "c": 15.966}, "sites": [["Ca", "2c", "1/3", "2/3", 0.25], ["Mg", "4f", "1/3", "2/3", 0.0325], ["Cu", "2a", 0, 0, 0], ["Cu", "2b", 0, 0, 0.25], ["Cu", "2d", "1/3", "2/3", 0.75], ["Cu", "12k", 0.1681, 0.3362, 0.623]], "relaxed_in": "r²SCAN", "starting_structure": "a calculated one from the Open Quantum Materials Database"}, "values": {"plasma_frequency_eV": 5.15, "rms_fermi_velocity_1e5_m_per_s": 6.61, "resistivity_times_mean_free_path_1e-16_ohm_m2": 13.1, "lowest_plasma_frequency_eV": 4.47, "highest_plasma_frequency_eV": 6.28, "resistivity_times_mean_free_path_along_best_axis_1e-16_ohm_m2": 9.71, "resistivity_times_mean_free_path_along_worst_axis_1e-16_ohm_m2": 15.9}, "ground_state": {"method": "r²SCAN", "program": "dft", "energy_above_hull_meV_per_atom": 0, "magnetic_order": "none"}, "notes_on_the_results": {"notes": ["The plasma frequency is 4.47 eV in the ab plane and 6.28 along c, with a root mean square of 5.15. On their own k-mesh, these sums have 0.33 states per eV and atom at the Fermi level.", "The resistivity times λ is 15.9 × 10⁻¹⁶ Ω m² in the ab plane and 9.71 along c, with a harmonic mean of 13.1."]}, "run_times": {"this_property": ["r²SCAN single point with band energies, 70 runs (24 atoms, 192 k-points): from 18 s (bands at 28 k-points) to 3.2 min (bands at 404 k-points) on 16 vCPUs, summing to 2.1 h.", "BoltzTraP2, band interpolation and Boltzmann transport, 6 runs (24 atoms, 13 bands): from 5 s (28 irreducible k-points) to 70 s (2,349 irreducible k-points) on 4 vCPUs (AMD EPYC), summing to 1.9 min.", "BoltzTraP2, band interpolation and Boltzmann transport, 2 runs (24 atoms, 13 bands): 4.4 min (6,591 irreducible k-points) and 22 min (13,328 irreducible k-points) on 32 vCPUs.", "Together these used 48 vCPU-hours."]}}